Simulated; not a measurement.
{"formula": "Li3MnO2F2", "space_group": "Cmmm", "property": "magnetic ground state among collinear orders", "method": {"name": "r²SCAN+U (U = 1.7 eV on Mn)", "program": "dft", "known_error": "On oxides and halides with a U in our tests, it told rightly whether a magnet has a net moment or is an antiferromagnet in 158 of 184, missed measured ordered moments by 0.3 μB on average, and gave an order to 10 of 11 that really have none. Its competing phases and elements may have used any of our builds. Put on one zero, their energies agreed within 0.13 meV per atom in nine of ten, but about one magnetic run in fifty ended in another state."}, "notes": ["The moments are spins alone, and a site's is that within a sphere whose radius is about 0.4 of its atom's shortest bond.", "In our tests on oxides, the gap in r²SCAN with a U missed measured ones by 0.5 eV on average, and was about as often too wide as too narrow."], "caution": "Some of these results are doubtful; see the notes after them.", "values": {"magnetic_order": "antiferromagnetic", "kind_of_order_is_decided_in_this_method": true, "net_moment_μB_per_formula_unit": 0.0, "site_moments_μB": {"Mn": [3.3, -3.3], "F": [0.04, -0.04]}, "list_of_orders": [{"order": "the ground state's order (spins opposed in all of the Mn–Mn pairs at 2.81 Å and half at 5.20 Å)", "energy_meV_per_magnetic_atom": -47}, {"order": "spins opposed in all of the Mn–Mn pairs at 2.81 Å and all at 5.20 Å", "energy_meV_per_magnetic_atom": -47}, {"order": "spins opposed in all of the Mn–Mn pairs at 2.81 Å and none at 5.20 Å", "energy_meV_per_magnetic_atom": -47}, {"order": "spins opposed in half of the Mn–Mn pairs at 2.81 Å and none at 5.20 Å", "energy_meV_per_magnetic_atom": -25}, {"order": "parallel spins", "energy_meV_per_magnetic_atom": 0}]}, "structure": {"cell": {"a": 5.701, "b": 8.71, "c": 2.805}, "sites": [["Li", "2a", 0, 0, 0], ["Li", "4f", 0.25, 0.25, 0.5], ["Mn", "2b", 0.5, 0, 0], ["O", "4h", 0.272, 0, 0.5], ["F", "4i", 0, 0.2394, 0]], "relaxed_in": "r²SCAN+U (U = 1.7 eV on Mn)", "starting_structure": "a calculated one from the Materials Project"}, "ground_state": {"method": "r²SCAN+U", "program": "dft", "energy_above_hull_meV_per_atom": 34}, "notes_on_the_results": {"notes": ["By their coarse meshes of k-points, the list's energies can be several meV off.", "Learned potentials relaxed some other structures of this formula and put them higher, and DFT didn't calculate them, so one may still be lower.", "Spins are opposed in all of the Mn–Mn pairs at 2.80 Å. The spins form alternating (111) layers, 2.4 Å apart.", "This is the lowest state found from seven collinear starts. The list's distances and energies, per Mn, are from rougher runs with fewer k-points, on the structure relaxed from parallel spins. With the two compared states relaxed and with the full k-points, this state lies 48 meV per Mn below parallel spins. The list leaves out further states, from −0.8 up.", "The electrons with a U may settle in several states, and this is the lowest that a search found in this cell."]}}